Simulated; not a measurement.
{"material": "amorphous SiO₂/largely crystalline HfO₂ with an oxide layer of 75% Ge and 25% Pm", "family": "dipole layers between amorphous silica and largely crystalline hafnia", "design": {"dopant": "Ge", "codopant": "Pm", "share": 25}, "added_cations_1e14_per_cm2": {"Ge": 5.44, "Pm": 1.81}, "method": "Learned potentials made this structure. NEP89 quenched the two films, and PET-MAD relaxed them, and then, with every mass set to 25 u, melted the middle of the stack at 5000 K, held it at 3200 K for 4.5 ps, cooled it to 1400 K in 9 ps and then to 100 K, and relaxed it. r²SCAN in our DFT code at 500 eV (PAW, Γ point, dipole correction) then relaxed it for up to 12 steps, towards 0.12 eV/Å. Atoms tagged 0 stayed where the potentials put them, and those tagged 2 moved as one body. The undoped stacks' and crystalline oxides' values were calculated beforehand in our DFT code, with the same PAW files. A threshold shift is the vacuum step of a blank, which is the same stack with a layer of HfO₂, less this stack's. The learned potential is poor for open 4f shells, so it melted La in place of Pm, and only the DFT relaxation tells the two apart. There Pm is trivalent, with its 4f electrons held in the core, so their levels are left out of the gap.", "check_against_measurements": "This method missed its check: for six elements, differences between mean shifts were 0.32 V off, where 0.25 was allowed and predicting no change gives 0.44. That supports a large change's direction, and not its size. The other quantities are unchecked. No measured shift was compared for Ge. No measured shift was compared for Pm.", "limits": "There is no silicon channel, gate metal or fixed charge, and the layer was put at the interface by hand. The potentials have no explicit long-range electrostatics. PET-MAD's energies favour large dipoles more than r²SCAN's do, so it probably exaggerates differences between layers. The slab's free faces can set its gap. The melt's height is fixed by an assumed volume for each oxide, which the added thickness mostly repeats.", "note": "This is one small glass. Its step scatters from glass to glass by 0.6 to 1.2 V, depending on the layer, so only the mean of many is a prediction. A state's shares are as our DFT code divides it among the atoms, and another division would give other shares.", "caution": "Some of these results are doubtful; see the notes after them.", "zero_of_the_shifts": "The blank only adds HfO₂ to HfO₂, which should shift nothing, yet its vacuum step lies 0.26 ± 0.05 V from that of the stack with no layer, for an unknown cause. So the zero of these shifts is unsure by about that much, and those from the blank were mostly more negative than the measured ones. This layer's mean shift is negative from the blank and positive from the stack with no layer, so the calculation doesn't show which way it moves a threshold.", "threshold_shift_of_all_cells_V": {"mean": -0.128, "standard_error": 0.075, "cells": 126, "mean_from_the_stack_with_no_layer": 0.147}, "r2SCAN": {"vacuum_step_hafnia_less_silica_eV": -0.486, "slab_gap_eV": 3.818, "highest_filled_state_shares": {"Si": 0.01, "O": 0.95, "Hf": 0.04, "Ge": 0.01, "Pm": 0.0}, "lowest_empty_state_shares": {"Si": 0.09, "O": 0.62, "Hf": 0.05, "Ge": 0.23, "Pm": 0.01}, "threshold_shift_V": -0.755, "largest_force_left_eV_per_angstrom": 0.064, "dopants": {"Ge": {"effective_coordination_number": 4.35, "oxygen_bond_angstrom": 1.804, "share_of_its_oxygens_on_Si": 0.3, "share_of_its_oxygens_on_Hf": 0.57}, "Pm": {"effective_coordination_number": 5.18, "oxygen_bond_angstrom": 2.341, "share_of_its_oxygens_on_Si": 0.27, "share_of_its_oxygens_on_Hf": 0.64}}, "Si_O_Si_bridges": 42, "oxygens_on_one_Si": 12, "O_O_bonds": 0}, "structure_from_the_learned_potentials": {"cell_angstrom": [10.5, 10.5, 29.0], "elements": "Si Si O O O O Si Si O Si Si Si O O Si O O O O O Si Si Si O Si Si O O Si Si O Si O O O O O Si Si O O O O O O O O O O O Si O Si O O O Si O O O Si O O O O O O O O Si Si O O O O O Hf Hf Hf O O O Hf O O O O O Hf O Hf O Hf O O O O Hf O O Hf O Hf Hf Hf O O Hf Hf O Hf O O O O O Hf O O O O O Hf Hf Hf O Hf O Hf O O O O O O Hf O O O O O Hf O Hf Ge O Ge O O Ge O Pm Pm O O O O O O Ge O O O O O Ge Ge", "tags": "11101110100010000010101010011111000100001110011001001010010111100110010111211111121212222121212112221222111211222212111221212112221111222222112111111111111111111111111", "positions_angstrom": [[7.99, 7.323, 15.8], [8.114, 1.112, 9.105], [1.928, 5.662, 9.503], [2.651, 1.291, 7.125], [3.254, 5.82, 16.826], [7.961, 8.921, 12.596], [4.019, 8.422, 12.264], [8.625, 1.405, 6.015], [8.41, 4.068, 11.162], [2.862, 2.906, 7.055], [1.826, 6.92, 8.408], [10.411, 3.842, 5.966], [1.53, 6.748, 13.979], [6.499, 3.457, 7.289], [7.624, 4.631, 7.333], [4.256, 3.054, 6.134], [7.015, 5.874, 6.509], [8.949, 10.359, 5.593], [6.279, 0.158, 13.755], [7.37, 8.236, 5.467], [7.425, 9.549, 14.02], [3.783, 0.12, 7.162], [2.306, 4.055, 9.793], [3.461, 9.398, 6.131], [7.126, 7.856, 11.683], [7.291, 8.768, 8.673], [8.755, 1.414, 7.659], [2.114, 4.429, 14.191], [9.394, 9.966, 16.246], [7.249, 3.911, 10.056], [8.643, 8.532, 16.758], [4.742, 3.836, 11.846], [2.096, 7.242, 5.262], [6.136, 8.044, 7.783], [7.091, 1.838, 5.529], [4.521, 4.869, 13.039], [9.135, 4.276, 6.878], [0.604, 6.722, 5.749], [6.324, 7.329, 6.32], [3.176, 3.6, 8.514], [5.383, 2.498, 12.558], [6.914, 8.256, 14.932], [7.224, 2.342, 9.646], [7.843, 4.937, 8.896], [9.776, 2.42, 5.384], [7.5, 8.054, 10.108], [1.631, 8.364, 9.23], [1.421, 3.504, 6.549], [3.222, 7.095, 7.585], [0.079, 2.948, 14.788], [3.409, 7.758, 6.107], [8.639, 8.682, 7.714], [8.833, 5.413, 11.954], [4.869, 7.239, 5.598], [3.283, 9.233, 11.032], [10.0, 7.893, 5.484], [8.78, 8.806, 6.066], [1.521, 0.412, 10.095], [7.026, 10.352, 8.921], [5.796, 4.295, 10.66], [0.44, 1.624, 10.502], [7.506, 6.34, 12.147], [1.0, 3.039, 9.858], [5.224, 0.85, 6.938], [3.758, 9.966, 8.623], [2.434, 1.337, 14.241], [3.262, 3.759, 11.08], [0.204, 5.249, 5.129], [0.657, 6.54, 7.367], [2.559, 9.701, 9.692], [5.748, 2.313, 6.417], [9.481, 1.038, 10.024], [3.692, 9.512, 19.967], [3.788, 2.809, 19.587], [7.872, 2.493, 23.866], [2.401, 2.859, 16.545], [4.233, 7.465, 16.533], [2.204, 2.341, 18.416], [1.804, 6.054, 18.132], [0.48, 5.69, 16.669], [6.256, 0.559, 18.246], [2.622, 5.997, 23.859], [4.707, 7.654, 19.798], [10.314, 2.496, 23.809], [0.457, 9.944, 16.011], [7.874, 5.991, 23.861], [2.615, 9.496, 23.863], [10.267, 7.748, 21.852], [9.018, 7.745, 23.438], [6.197, 9.413, 20.215], [6.431, 9.492, 22.338], [0.945, 2.376, 20.261], [9.019, 0.742, 23.441], [8.591, 4.751, 18.692], [7.545, 4.239, 22.049], [3.475, 0.718, 18.219], [3.174, 7.648, 18.489], [3.766, 0.744, 23.439], [5.018, 0.743, 21.854], [7.547, 0.74, 22.052], [2.27, 9.518, 18.436], [5.018, 7.742, 21.852], [3.766, 7.746, 23.436], [3.768, 4.245, 23.44], [10.093, 0.744, 19.704], [5.938, 4.522, 18.341], [6.624, 2.531, 15.411], [1.182, 5.998, 22.332], [2.047, 9.937, 14.655], [1.194, 4.133, 18.547], [6.432, 5.992, 22.337], [7.546, 7.744, 22.05], [5.018, 4.243, 21.856], [10.269, 0.744, 21.853], [8.879, 9.627, 19.828], [10.314, 5.997, 23.806], [10.064, 7.87, 19.759], [6.111, 2.608, 20.212], [9.112, 6.731, 14.822], [2.296, 7.748, 22.044], [2.297, 0.747, 22.047], [3.212, 6.988, 12.148], [6.431, 2.49, 22.339], [7.364, 9.349, 18.515], [1.179, 9.497, 22.333], [9.006, 2.362, 19.42], [4.879, 0.767, 19.695], [10.31, 9.497, 23.808], [1.182, 2.496, 22.335], [2.62, 2.496, 23.864], [0.965, 0.724, 18.272], [5.719, 7.994, 18.002], [0.545, 6.042, 20.122], [7.249, 6.233, 16.743], [5.056, 9.492, 23.806], [9.019, 4.241, 23.436], [5.062, 2.492, 23.812], [5.064, 5.996, 23.812], [7.867, 9.493, 23.871], [2.296, 4.246, 22.049], [0.937, 9.483, 20.207], [10.137, 4.061, 19.766], [10.268, 4.242, 21.85], [0.223, 5.521, 14.823], [1.913, 2.812, 14.917], [0.745, 7.918, 18.189], [9.691, 2.749, 13.238], [9.466, 4.568, 13.267], [8.156, 2.018, 13.065], [6.52, 1.918, 13.813], [5.568, 8.18, 11.913], [7.323, 2.592, 17.652], [0.902, 7.936, 11.893], [10.006, 6.29, 11.386], [8.804, 0.351, 17.497], [2.99, 9.048, 16.388], [6.303, 6.135, 20.19], [0.292, 2.005, 12.092], [4.305, 6.868, 14.673], [4.924, 4.2, 19.869], [3.812, 5.638, 19.784], [8.214, 7.373, 19.031], [3.608, 9.234, 13.564], [8.627, 10.267, 14.839], [0.754, 9.525, 13.283], [3.234, 5.925, 13.682], [7.24, 5.885, 18.577]]}, "structure_after_r2SCAN": {"cell_angstrom": [10.5, 10.5, 29.0], "elements": "Si Si O O O O Si Si O Si Si Si O O Si O O O O O Si Si Si O Si Si O O Si Si O Si O O O O O Si Si O O O O O O O O O O O Si O Si O O O Si O O O Si O O O O O O O O Si Si O O O O O Hf Hf Hf O O O Hf O O O O O Hf O Hf O Hf O O O O Hf O O Hf O Hf Hf Hf O O Hf Hf O Hf O O O O O Hf O O O O O Hf Hf Hf O Hf O Hf O O O O O O Hf O O O O O Hf O Hf Ge O Ge O O Ge O Pm Pm O O O O O O Ge O O O O O Ge Ge", "tags": "11101110100010000010101010011111000100001110011001001010010111100110010111211111121212222121212112221222111211222212111221212112221111222222112111111111111111111111111", "positions_angstrom": [[8.071, 7.351, 15.69], [8.124, 1.107, 9.109], [1.935, 5.666, 9.503], [2.651, 1.291, 7.125], [3.252, 5.864, 16.624], [7.935, 8.988, 12.521], [4.059, 8.406, 12.223], [8.625, 1.405, 6.015], [8.418, 4.102, 11.156], [2.862, 2.906, 7.055], [1.826, 6.92, 8.408], [10.411, 3.842, 5.966], [1.603, 6.762, 13.925], [6.499, 3.457, 7.289], [7.624, 4.631, 7.333], [4.256, 3.054, 6.134], [7.015, 5.874, 6.509], [8.949, 10.359, 5.593], [6.273, 0.182, 13.801], [7.37, 8.236, 5.467], [7.445, 9.587, 13.966], [3.783, 0.12, 7.162], [2.313, 4.053, 9.8], [3.461, 9.398, 6.131], [7.146, 7.873, 11.644], [7.291, 8.768, 8.673], [8.755, 1.414, 7.659], [2.146, 4.43, 14.069], [9.453, 10.003, 16.132], [7.261, 3.912, 10.058], [8.733, 8.556, 16.646], [4.765, 3.805, 11.832], [2.096, 7.242, 5.262], [6.136, 8.044, 7.783], [7.091, 1.838, 5.529], [4.58, 4.841, 13.022], [9.135, 4.276, 6.878], [0.604, 6.722, 5.749], [6.324, 7.329, 6.32], [3.176, 3.6, 8.514], [5.417, 2.479, 12.55], [6.964, 8.282, 14.866], [7.251, 2.345, 9.642], [7.843, 4.937, 8.896], [9.776, 2.42, 5.384], [7.548, 8.024, 10.073], [1.612, 8.358, 9.227], [1.421, 3.504, 6.549], [3.222, 7.095, 7.585], [0.133, 2.968, 14.736], [3.409, 7.758, 6.107], [8.639, 8.682, 7.714], [8.832, 5.435, 11.977], [4.869, 7.239, 5.598], [3.236, 9.191, 11.019], [10.0, 7.893, 5.484], [8.78, 8.806, 6.066], [1.538, 0.435, 10.065], [7.026, 10.352, 8.921], [5.795, 4.271, 10.632], [0.447, 1.629, 10.49], [7.507, 6.368, 12.145], [1.003, 3.046, 9.839], [5.224, 0.85, 6.938], [3.758, 9.966, 8.623], [2.458, 1.35, 14.076], [3.272, 3.746, 11.077], [0.204, 5.249, 5.129], [0.657, 6.54, 7.367], [2.546, 9.705, 9.686], [5.748, 2.313, 6.417], [9.499, 1.024, 10.005], [3.78, 9.496, 19.84], [3.889, 2.797, 19.44], [7.954, 2.481, 23.731], [2.52, 2.836, 16.401], [4.29, 7.503, 16.408], [2.295, 2.333, 18.276], [1.86, 6.054, 17.983], [0.471, 5.679, 16.574], [6.343, 0.573, 18.147], [2.704, 5.986, 23.725], [4.796, 7.64, 19.663], [10.396, 2.484, 23.674], [0.512, 9.99, 15.876], [7.956, 5.98, 23.726], [2.697, 9.485, 23.728], [10.349, 7.736, 21.717], [9.1, 7.733, 23.304], [6.282, 9.391, 20.084], [6.513, 9.481, 22.204], [1.038, 2.372, 20.123], [9.101, 0.73, 23.306], [8.67, 4.714, 18.567], [7.627, 4.228, 21.914], [3.556, 0.7, 18.094], [3.249, 7.633, 18.365], [3.848, 0.732, 23.304], [5.1, 0.731, 21.719], [7.629, 0.728, 21.918], [2.352, 9.508, 18.32], [5.1, 7.73, 21.717], [3.848, 7.734, 23.301], [3.85, 4.233, 23.306], [10.185, 0.736, 19.574], [6.041, 4.492, 18.191], [6.729, 2.557, 15.414], [1.264, 5.986, 22.198], [2.078, 9.951, 14.524], [1.291, 4.124, 18.402], [6.514, 5.98, 22.203], [7.628, 7.732, 21.916], [5.1, 4.231, 21.721], [10.351, 0.732, 21.718], [8.966, 9.623, 19.693], [10.396, 5.985, 23.671], [10.141, 7.865, 19.627], [6.218, 2.604, 20.057], [9.186, 6.793, 14.683], [2.378, 7.736, 21.91], [2.379, 0.735, 21.912], [3.28, 6.954, 12.093], [6.513, 2.478, 22.204], [7.447, 9.358, 18.393], [1.261, 9.485, 22.199], [9.103, 2.352, 19.291], [4.948, 0.756, 19.565], [10.392, 9.485, 23.673], [1.264, 2.484, 22.201], [2.702, 2.485, 23.73], [1.051, 0.72, 18.138], [5.794, 8.014, 17.865], [0.616, 6.03, 19.98], [7.358, 6.244, 16.622], [5.138, 9.481, 23.671], [9.101, 4.229, 23.301], [5.144, 2.481, 23.678], [5.146, 5.985, 23.677], [7.949, 9.481, 23.736], [2.378, 4.234, 21.914], [1.023, 9.473, 20.076], [10.237, 4.054, 19.63], [10.35, 4.23, 21.716], [0.258, 5.537, 14.731], [1.97, 2.816, 14.794], [0.814, 7.921, 18.053], [9.684, 2.746, 13.227], [9.41, 4.555, 13.287], [8.16, 2.003, 13.022], [6.551, 1.935, 13.831], [5.582, 8.201, 11.786], [7.384, 2.579, 17.672], [1.068, 7.806, 11.867], [10.035, 6.3, 11.453], [8.862, 0.385, 17.376], [3.033, 9.058, 16.267], [6.396, 6.106, 20.046], [0.29, 2.029, 12.067], [4.414, 6.889, 14.559], [5.025, 4.195, 19.723], [3.915, 5.624, 19.621], [8.3, 7.359, 18.906], [3.692, 9.233, 13.516], [8.687, 10.295, 14.728], [0.85, 9.494, 13.122], [3.304, 5.907, 13.649], [7.339, 5.867, 18.433]]}, "notes_on_the_results": {"known_limit": "Where our DFT code holds a lanthanide's 4f shell in the core, it uses pslibrary's PAW files with an added f projector. That projector was set by agreement with VASP, so a repeat in VASP isn't wholly independent. "}, "run_times": ["melt and quench of 2 cells with the learned potential PET-MAD, 64 runs (167 atoms): 2,065 to 4,726 s each on 4 vCPUs (AMD EPYC, Intel Xeon).", "r²SCAN relaxation in our DFT code, 127 runs (167 atoms): 105 to 1,175 s each on 16 vCPUs (AMD EPYC, Intel Xeon).", "HSE06 single point in our DFT code, 4 runs (167 atoms): 451 to 855 s each on 16 vCPUs (AMD EPYC)."]}